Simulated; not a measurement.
{"material": "I4/mcm Ta₅Ge₃(110) on Pm-3n W(110)", "family": "joints between two conductors", "design": {"substrate": "W Pm-3n", "film": "Ta5Ge3", "fit": 1}, "method": "One abrupt interface between two stoichiometric slabs in vacuum, at 0 K, with the film strained to the substrate. Indices are on the axes of each space group's standard setting. Each crystal was relaxed beforehand in r²SCAN+rVV10 in VASP. The learned potential PET-MAD ranked its faces and endings, and with D3 chose the arrangement, and but for magnetic metals and some other magnets set the film's thinning and inner displacements and each slab's far face, which DFT holds as they are. r²SCAN+rVV10 in our DFT code (PAW, 480 eV, dipole correction) relaxed up to 6 Å on each side of the interface, and the same atoms of each slab alone, for up to three pairs of endings. The values are those of the pair with the highest work of separation less the cost of its two cuts, which is the potential's less what the bare slabs gain in DFT.", "check_against_measurements": {"summary": "The works were compared with published values for 30 pairs. The 6 pairs of solid elements, whose values rest on estimated surface energies, were 0.27 J/m² off (root mean square), but the 24 of a metal on a carbide, nitride or boride, mostly measured as liquid drops and then raised by 28% (the median by which the solid metals' calculated surface energies exceed their liquids' measured surface tensions), were 1.3 J/m² too high on average, and their differences hardly beat predicting none (1.15 against 1.26 J/m²). The work functions of 41 faces, nearly all of elements, were 0.31 eV off, and 0.11 eV too low on average. Works between other compounds, and the distance, are unchecked. About a fifth of the library was added after this comparison: most of its magnets, ordered alloys and semimetals, every crystal of over 24 atoms, and those with Pr, Nd or a noble gas.", "properties": {"work of separation": {"bar": "missed, with an error in a change of 1.18 J/m², against a bar of 0.45 and 1.44 for predicting no change", "least_change_taken_as_resolved": "1.45 J/m²"}, "contact potential": {"bar": "missed, with an error in a change of 0.41 eV, against a bar of 0.30 and 0.82 for predicting no change", "least_change_taken_as_resolved": "0.45 eV"}}}, "warnings": ["Nothing tests how far the two crystals would react in time, or whether this interface could be grown. Other faces, endings or oxygen contents can give very different values."], "substrate": {"formula": "W", "space_group": "Pm-3n", "lattice_lengths_A": [5.037, 5.037, 5.037], "face": "(110)", "cells_in_the_ending": 1, "outer_planes_before_relaxing": "W, W₂ at 0.9 Å, W₂ at 1.8 Å, W₂ at 2.7 Å (the cut goes through a plane of W₂, and leaves it partly filled, with W)", "bare_work_function_eV": 4.11}, "film": {"formula": "Ta5Ge3", "space_group": "I4/mcm", "lattice_lengths_A": [10.078, 10.078, 5.142], "face": "(110)", "cells_in_the_ending": 1, "outer_planes_before_relaxing": "Ta₂Ge, Ta₂ at 1.1 Å, Ta₂Ge₂ at 2.5 Å", "on_the_relaxed_bare_face": "each element's outermost atom lies at a depth of 0.0 Å for Ge and 0.2 Å for Ta", "note": "The lattice lengths are the unstrained crystal's, and the bare levels the strained film's.", "bare_work_function_eV": 4.12}, "fit": "2 cells of Ta₅Ge₃(110) on 2 of W(110), with [001] along [001], in 71.8 Å² and 128 atoms; the film is strained by +0.0% and −2.0% in the plane and +0.8% along its normal", "values": {"work_of_separation_J_per_m2": 5.49, "shortest_distance_across_A": 2.51, "contact_potential_eV": 0.0}, "standard_errors": {"work_of_separation_J_per_m2": 0.19, "contact_potential_eV": 0.35, "shortest_distance_across_A": 0.03}, "definitions": {"work_of_separation_J_per_m2": "The energy to part the interface into two relaxed slabs, with the film still strained.", "shortest_distance_across_A": "The shortest distance between an atom of the substrate and one of the film.", "contact_potential_eV": "The film's work function less the substrate's, on the bare faces that join.", "standard_errors": "Rough allowances for tied endings, a field in a slab, charge in r²SCAN's bands or a semimetal's gap on the k-mesh. They aren't statistical, and leave out the method's own error."}, "search": ["the learned potential PET-MAD, with D3's dispersion, relaxed 48 placings of 6 pairs of endings, and has a work of separation of 5.84 J/m² for this one", "W ends, before relaxing and in one cell of its face, in W, W₂ at 0.9 Å, W₂ at 1.8 Å, W₂ at 2.7 Å (the cut goes through a plane of W₂, and leaves it partly filled, with W)", "Ta₅Ge₃ ends, before relaxing and in one cell of its face, in Ta₂Ge, Ta₂ at 1.1 Å, Ta₂Ge₂ at 2.5 Å"], "other_endings": ["in the same DFT with W ending in W₂, W₂ at 0.9 Å, W₂ at 1.8 Å, W₂ at 2.7 Å, which ranks 0.20 J/m² behind: contact potential −0.70 eV and work of separation 5.12 J/m², with a bare work function of 4.82 eV for W and Ta–W nearest across (its joined cell's furthest atom, of W, moved 0.42 Å)", "in the same DFT with W ending in W₂, W₂ at 0.9 Å, W₂ at 1.8 Å, W₂ at 2.7 Å and Ta₅Ge₃ ending in Ge₂, Ta₂Ge at 1.1 Å, Ta₂ at 2.1 Å, which ranks 0.77 J/m² behind: contact potential +0.07 eV and work of separation 4.54 J/m², with a bare work function of 4.82 eV for W, a bare work function of 4.90 eV for Ta₅Ge₃ and Ge–W nearest across (its joined cell's furthest atom, of Ge, moved 0.33 Å)", "another pair of endings ties with the first, in this ranking or in the potential's alone, so its values could have come first"], "bonding": "shortest distance across 2.51 Å (Ta–W, the film's atom first); contacts within 1.17 times their covalent radii and 0.7 Å of both atoms' shortest: Ta–W 34.8 per nm² at 2.51–3.31 Å, Ge–W 8.4 per nm² at 2.59–3.19 Å", "structure": {"cell_A": [[5.037, 0.0, 0.0], [0.0, 14.247, 0.0], [0.0, 0.0, 43.2]], "symbols": "W W W W W W W W W W W W W W W W W W W W W W W W W W W W W W W W W W W W W W W W W W W W W W W W W W W W W W W W W W W W W W W W Ge Ge Ta Ta Ge Ta Ta Ta Ta Ge Ge Ta Ta Ge Ta Ta Ge Ge Ta Ta Ge Ta Ta Ta Ta Ge Ge Ta Ta Ge Ta Ta Ge Ge Ta Ta Ge Ta Ta Ta Ta Ge Ge Ta Ta Ge Ta Ta Ge Ge Ta Ta Ge Ta Ta Ta Ta Ge Ge Ta Ta Ge Ta Ta", "substrate_atoms": 64, "positions_from_the_learned_potential_A": [[0.01, 14.07, 7.55], [2.53, 6.5, 8.22], [0.01, 4.25, 8.41], [1.27, 1.75, 9.24], [3.78, 1.75, 9.24], [2.52, 4.45, 9.83], [0.0, 6.2, 9.95], [0.0, 3.55, 10.92], [2.52, 14.22, 10.89], [2.52, 2.7, 11.77], [5.03, 0.86, 11.79], [1.26, 5.33, 12.63], [3.78, 5.33, 12.64], [2.52, 0.89, 13.54], [0.0, 2.67, 13.54], [0.0, 0.0, 14.43], [2.52, 3.56, 14.43], [2.52, 6.23, 15.32], [0.0, 4.45, 15.32], [1.22, 1.76, 16.24], [3.75, 1.77, 16.2], [2.55, 4.43, 17.09], [0.06, 6.27, 17.13], [0.01, 3.57, 17.99], [2.36, 14.24, 17.98], [2.43, 2.59, 18.86], [4.79, 0.88, 18.97], [1.42, 5.38, 19.76], [3.96, 5.35, 19.75], [1.87, 0.61, 20.66], [0.03, 2.79, 20.65], [2.66, 3.35, 21.32], [0.01, 6.94, 7.55], [2.53, 13.63, 8.22], [0.01, 11.38, 8.41], [1.27, 8.88, 9.24], [3.78, 8.88, 9.24], [2.52, 11.57, 9.83], [0.0, 13.32, 9.95], [0.0, 10.67, 10.92], [2.52, 7.1, 10.89], [2.52, 9.83, 11.77], [5.03, 7.99, 11.79], [1.26, 12.46, 12.63], [3.78, 12.46, 12.64], [2.52, 8.01, 13.54], [0.0, 9.79, 13.54], [0.0, 7.12, 14.43], [2.52, 10.69, 14.43], [2.52, 13.36, 15.32], [0.0, 11.58, 15.32], [1.29, 8.88, 16.18], [3.83, 8.89, 16.21], [2.49, 11.57, 17.05], [4.98, 13.35, 17.11], [0.06, 10.65, 18.06], [2.63, 7.06, 17.93], [2.67, 9.63, 18.62], [0.2, 8.09, 19.06], [0.9, 12.47, 19.85], [3.43, 12.43, 19.59], [2.84, 7.72, 20.53], [4.3, 10.07, 20.88], [1.73, 10.12, 20.93], [4.54, 9.75, 35.65], [2.02, 9.75, 35.65], [3.28, 4.74, 34.52], [3.28, 7.63, 34.52], [0.77, 6.19, 34.51], [0.77, 8.68, 33.44], [0.76, 3.69, 33.44], [4.54, 6.19, 32.04], [2.01, 6.19, 32.04], [3.27, 3.81, 32.03], [3.28, 8.56, 32.03], [0.76, 3.67, 30.58], [0.76, 8.7, 30.58], [0.76, 6.19, 29.65], [3.28, 7.62, 29.51], [3.28, 4.76, 29.51], [2.02, 9.75, 28.44], [4.54, 9.75, 28.44], [0.73, 4.78, 27.44], [0.73, 7.65, 27.34], [3.24, 6.22, 27.24], [3.24, 8.73, 26.26], [3.27, 3.68, 26.4], [1.93, 6.22, 24.88], [4.44, 6.2, 24.84], [0.75, 3.84, 24.96], [0.64, 8.53, 24.71], [3.27, 3.65, 23.71], [3.1, 8.72, 23.22], [3.03, 5.97, 22.39], [0.47, 7.58, 22.05], [0.52, 4.69, 22.46], [2.02, 2.62, 35.65], [4.54, 2.63, 35.65], [0.76, 11.87, 34.52], [0.77, 0.5, 34.52], [3.29, 13.31, 34.51], [3.28, 1.56, 33.44], [3.28, 10.81, 33.44], [2.02, 13.31, 32.04], [4.53, 13.31, 32.04], [0.75, 10.94, 32.03], [0.76, 1.44, 32.03], [3.28, 10.8, 30.58], [3.28, 1.58, 30.58], [3.28, 13.31, 29.65], [0.76, 0.49, 29.51], [0.76, 11.88, 29.51], [4.54, 2.62, 28.44], [2.02, 2.63, 28.44], [3.29, 11.87, 27.36], [3.31, 0.49, 27.42], [0.79, 13.29, 27.26], [0.82, 1.57, 26.32], [0.75, 10.76, 26.27], [4.61, 13.28, 24.87], [2.09, 13.35, 24.91], [3.25, 10.94, 24.79], [3.43, 1.38, 24.89], [0.7, 10.73, 23.32], [1.1, 1.72, 23.34], [0.86, 13.3, 22.52], [3.88, 0.74, 22.23], [3.27, 12.08, 22.39]], "relaxed_positions_A": [[0.01, 14.07, 7.55], [2.53, 6.5, 8.22], [0.01, 4.25, 8.41], [1.27, 1.75, 9.24], [3.78, 1.75, 9.24], [2.52, 4.45, 9.83], [0.0, 6.2, 9.95], [0.0, 3.55, 10.92], [2.52, 14.22, 10.89], [2.52, 2.7, 11.77], [5.03, 0.86, 11.79], [1.26, 5.33, 12.63], [3.78, 5.33, 12.64], [2.52, 0.89, 13.54], [0.0, 2.67, 13.54], [0.0, 0.0, 14.43], [2.52, 3.56, 14.43], [2.52, 6.23, 15.32], [0.0, 4.45, 15.32], [1.23, 1.78, 16.22], [3.75, 1.77, 16.21], [2.53, 4.44, 17.11], [0.06, 6.27, 17.14], [-0.0, 3.57, 18.01], [2.39, 14.25, 17.99], [2.44, 2.61, 18.88], [4.86, 0.87, 18.93], [1.4, 5.38, 19.79], [3.95, 5.38, 19.79], [1.91, 0.64, 20.66], [0.01, 2.73, 20.66], [2.67, 3.38, 21.35], [0.01, 6.94, 7.55], [2.53, 13.63, 8.22], [0.01, 11.38, 8.41], [1.27, 8.88, 9.24], [3.78, 8.88, 9.24], [2.52, 11.57, 9.83], [0.0, 13.32, 9.95], [0.0, 10.67, 10.92], [2.52, 7.1, 10.89], [2.52, 9.83, 11.77], [5.03, 7.99, 11.79], [1.26, 12.46, 12.63], [3.78, 12.46, 12.64], [2.52, 8.01, 13.54], [0.0, 9.79, 13.54], [0.0, 7.12, 14.43], [2.52, 10.69, 14.43], [2.52, 13.36, 15.32], [0.0, 11.58, 15.32], [1.28, 8.88, 16.19], [3.81, 8.89, 16.19], [2.51, 11.57, 17.05], [4.99, 13.35, 17.09], [0.05, 10.63, 18.04], [2.61, 7.08, 17.95], [2.64, 9.65, 18.66], [0.17, 8.09, 19.09], [0.94, 12.5, 19.78], [3.47, 12.42, 19.6], [2.84, 7.76, 20.57], [4.34, 10.08, 20.9], [1.77, 10.16, 20.99], [4.57, 9.75, 35.72], [2.05, 9.75, 35.72], [3.31, 4.74, 34.59], [3.31, 7.63, 34.59], [0.8, 6.18, 34.57], [0.79, 8.68, 33.51], [0.79, 3.69, 33.51], [4.57, 6.18, 32.11], [2.04, 6.18, 32.11], [3.3, 3.81, 32.1], [3.3, 8.56, 32.1], [0.79, 3.67, 30.65], [0.79, 8.7, 30.65], [0.79, 6.18, 29.72], [3.31, 7.61, 29.58], [3.31, 4.75, 29.58], [2.05, 9.74, 28.51], [4.57, 9.75, 28.51], [0.76, 4.76, 27.49], [0.75, 7.65, 27.41], [3.26, 6.22, 27.32], [3.27, 8.72, 26.33], [3.3, 3.69, 26.45], [1.95, 6.2, 24.94], [4.45, 6.2, 24.91], [0.76, 3.83, 24.99], [0.67, 8.51, 24.77], [3.26, 3.64, 23.77], [3.12, 8.71, 23.29], [3.06, 5.99, 22.45], [0.47, 7.58, 22.08], [0.51, 4.65, 22.46], [2.05, 2.62, 35.72], [4.57, 2.62, 35.72], [0.79, 11.86, 34.59], [0.8, 0.5, 34.59], [3.31, 13.31, 34.57], [3.31, 1.55, 33.51], [3.31, 10.81, 33.51], [2.05, 13.31, 32.11], [4.56, 13.31, 32.11], [0.78, 10.93, 32.1], [0.79, 1.44, 32.1], [3.31, 10.8, 30.65], [3.31, 1.57, 30.65], [3.31, 13.31, 29.72], [0.79, 0.49, 29.58], [0.79, 11.88, 29.58], [4.56, 2.62, 28.51], [2.05, 2.62, 28.51], [3.32, 11.86, 27.41], [3.34, 0.5, 27.48], [0.82, 13.28, 27.32], [0.85, 1.56, 26.38], [0.79, 10.76, 26.32], [4.65, 13.28, 24.92], [2.12, 13.32, 24.95], [3.3, 10.92, 24.85], [3.43, 1.37, 24.96], [0.74, 10.72, 23.4], [1.09, 1.71, 23.35], [0.89, 13.28, 22.52], [3.85, 0.7, 22.35], [3.31, 12.04, 22.45]], "largest_force_eV_per_A": 0.064}, "run_times": ["structure search with the learned potential PET-MAD and D3 (128 atoms): 229 s on 16 vCPUs (Intel Xeon).", "r²SCAN+rVV10 relaxation of a slab in our DFT code, 7 runs (64 to 128 atoms): 154 to 982 s each on 16 vCPUs (AMD EPYC, Intel Xeon).", "r²SCAN+rVV10 single point of a slab in our DFT code, 7 runs (64 to 128 atoms): 41 to 234 s each on 16 vCPUs (AMD EPYC, Intel Xeon)."]}